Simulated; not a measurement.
{"formula": "Cu2P2O7", "space_group": "C2/m", "property": "altermagnetism and spin splitting", "method": {"name": "r²SCAN", "program": "dft", "known_error": "Its classing of a given order agreed with a second analysis for all 137 antiferromagnets in our tests, so it is as sure as the calculated order and structure."}, "notes": ["In the calculated order, spins are opposed in all of the Cu–Cu pairs at 3.06 Å and in none at 3.61 Å. The real crystal's pattern can be another.", "The remaining notes are on the crystal's structure and ground state.", "r²SCAN can choose the wrong magnetic order, or give one to a crystal that really has none."], "caution": "The crystal's structure or ground state is in some doubt; see the notes after the results.", "values": {"is_altermagnet": false, "largest_spin_moment_within_a_sphere_μB": 0.71}, "structure": {"cell": {"a": 6.945, "b": 8.122, "c": 4.576, "beta": 110.07}, "sites": [["Cu", "4g", 0, 0.3118, 0], ["P", "4i", 0.199, 0, 0.4086], ["O", "2c", 0, 0, 0.5], ["O", "4i", 0.3786, 0, 0.7223], ["O", "8j", 0.2019, 0.155, 0.2274]], "relaxed_in": "r²SCAN", "starting_structure": "a calculated one from the Materials Project"}, "ground_state": {"method": "r²SCAN", "program": "dft", "energy_above_hull_meV_per_atom": 0, "magnetic_order": "antiferromagnetic"}, "notes_on_the_results": {"notes": ["It isn't an altermagnet, since a translation takes one spin's atoms to the other's, which makes the two spins' bands the same at every k-point. None of the orders that were searched is one.", "The remaining notes are on the crystal's structure and ground state.", "Without a U, the gap in r²SCAN of a compound with moments on an open d shell can be several times too narrow."]}}